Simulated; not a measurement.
{"film": "amorphous In–Ga–Zn oxide (In:Ga:Zn = 1:3:6)", "defect": "one added H", "method": "Plane-wave PAW DFT in VASP 6.6.1, with the potentials In_d, Ga_d_GW, Zn, O and H, at 450 eV, in a periodic amorphous cell of about 72 metal atoms, made self-consistent at the one k-point (¼, ¼, ¼). Each run begins with a rough one in PBEsol, which in a charged cell gives a BRMIX warning, as it starts from neutral atoms. Every run is a single point at a structure that r²SCAN relaxed in our DFT code, in a cell that a learned potential had quenched. A defect's structure is a minimum from a search about one site. It needn't be the lowest there, nor its charge the stable one. The cell has one defect for about 100 O, and a uniform background cancels any charge. Its O are matched to the perfect film's by the least movement, which also names any vacant site, and a distance from the defect is from the nearest of that site and its H. r²SCAN and LAK are meta-GGAs, and HSE06 is a screened hybrid. A shift is a core electron's binding energy, as XPS sees it, less its element's mean in the perfect cell. An initial-state shift has no hole, and is that of the depth of r²SCAN's 1s level, for the metals too. A shift with the hole comes from the cost in total energy of taking an electron from one atom's O 1s, In 3d, Ga 2p or Zn 2p shell and out of the cell, while the valence electrons relax, without spin, and the atoms and the other core electrons are held. That cost less the 1s level's depth is set against its mean over eight O, or two atoms of that metal, drawn at random from the perfect cell, and the difference is added to the initial-state shift. A defect's cell is aligned with the perfect one on the levels of the half of the atoms that lie furthest from the defect. The atoms described are any hydroxyl's O, the nearest metal to any H on metal and, where electrons are trapped, the nearby metal or pair of metals whose spheres gain most s electrons in r²SCAN. Beside an H, those must also match the metals that hold the electrons in our DFT code. If that leaves no O or no metal, the most changed one is added, which is that within 4 Å whose 1s level the defect moves most, up or down. In, Ga and Zn count as bonded to O within 2.65, 2.35 and 2.5 Å, and to H within 2.45, 2.2 and 2.25, and H to O within 1.3.", "film's_making": "The film is modelled by 8 cubic, periodic and stoichiometric cells of 154 atoms, with no surface and no hydrogen of their own. A learned potential cooled each from a melt, at 10 K/ps from 1,900 to 700 K, at no pressure. r²SCAN relaxed the cells to zero pressure, though a cube keeps a shear stress of about 1 GPa, and aged them: it put a vacancy (neutral, and +2) or a proton at each O, or a hydride beside each metal atom, relaxed, undid that and relaxed again, and kept any form that was over 0.04 eV lower with no O–O or metal–metal bond. A wider search can still find lower ones. A sputtered or ALD film isn't made so, and its structure may differ.", "known_errors": "An initial-state shift can have the wrong sign beside a defect: in our first 450 or so defects, r²SCAN's hole added 0.4 to 1.0 eV at a hydroxyl, and took 0.3 to 1.0 eV from a metal with trapped electrons, 0.2 ± 0.1 from a hydride's metal and 0.1 ± 0.2 from an O beside a vacancy. Beside a charged defect that was alone, with no free carriers, the shifts would be roughly 0.2 eV higher for each positive charge and lower for each negative one, which can be 100% of them, and that isn't added. The few drawn atoms leave the zero of the shifts with a hole unsure by about 0.04 eV, or 8% of a shift of 0.5 eV. In five defects' cells, a cutoff of 600 eV or four k-points moved r²SCAN's shifts by at most 0.01 eV, or 2% of their mean size. Between gases, such shifts were within about 5% of those of PySCF with all electrons, though each metal had only two or three gases. No larger cell was tried, and no second code has repeated a film.", "lab_check": "Against hydroxyls' measured O 1s shifts in eight crystalline hydroxides and oxyhydroxides, r²SCAN's were 14% (0.16 eV) off on average, mostly too small, which passes our bar of 25%. LAK's and HSE06's were 12% off. In amorphous InGaZnO₄, ZnGa₂O₄ and ZnAl₂O₄, seven separations of O 1s from a metal's line, less the same in that metal's own oxide, were 92% (0.23 eV) off in r²SCAN, which misses that bar, though the sources themselves scatter by 0.1 to 0.3 eV. The shifts of metal–metal bonds in GaSe and InSe had the right sign and were 33% too small, but are too few for a test. No shift at a vacancy or a hydride was checked.", "series": "XPS shifts: added H atoms in amorphous In–Ga–Zn oxide (In:Ga:Zn = 1:3:6)", "cell": {"name": "cell 4, site 108", "atoms_with_no_defect": "In7 Ga21 Zn42 O84", "side_Å": 12.47, "film's_density_g/cm³": 5.44}, "charge": "−1", "hydrogen_is": "H on metal", "atoms_within_4_Å_of_the_defect_or_described_below,_by_their_numbers_in_this_cell,_xyz_in_Å": "H 154: 0.00 0.00 0.00; Ga 12: 0.92 -1.27 0.31; Zn 43: 0.36 1.59 -1.09; Zn 35: -1.39 0.97 1.16; O 138: -0.09 0.27 -2.52; O 82: -2.44 -0.68 0.70; O 95: -1.00 2.48 0.01; O 127: 2.17 -0.66 1.50; O 108: 0.01 -2.29 1.65; O 115: 1.55 -2.19 -1.13; O 140: -0.17 1.09 2.73; O 148: -1.31 -2.28 -1.53; O 90: 2.26 1.95 -0.64; Zn 60: 0.24 -1.75 -2.66; Zn 62: 3.17 0.66 0.50; Zn 44: -2.88 -1.23 -1.16; Zn 37: -1.95 -2.19 1.83; In 0: 1.12 -0.62 3.33; Zn 41: -1.73 0.92 -3.25; O 126: 2.23 2.53 2.09", "about_this_form": ["The perfect film here is a lower form of the cell, to which the search for this defect led, though the drawn atoms are the first form's.", "This form came from a search for H on metal, which usually isn't the lowest at this charge: in r²SCAN a hydroxyl beside a metal–metal bond is often lower."], "atoms": [{"line": "O 1s of atom 148", "is": "the most changed O within 4 Å", "neighbours_(and_how_many_O_each_metal_has)": "Ga at 1.80 Å (4 O), Zn at 1.93 Å (4 O), Zn at 1.99 Å (4 O)", "from_the_defect_Å": 3.05, "in_the_perfect_film": "Ga at 1.87 Å (4 O), Ga at 1.96 Å (4 O), Zn at 2.03 Å (4 O), Zn at 2.26 Å (5 O)", "moved_from_there_Å": 0.5, "initial-state_shift_in_r²SCAN_eV": -0.51, "of_which_the_change_from_the_perfect_film_eV": -1.12, "shift_with_the_hole_eV": {"r²SCAN": -0.46, "LAK": -0.45, "HSE06": -0.5}}, {"line": "Ga 2p of atom 12", "is": "the nearest metal to an H on metal", "neighbours": "O at 1.82, 1.83 and 1.91 Å; H at 1.60 Å; nearest metal Zn at 2.97 Å", "from_the_defect_Å": 1.6, "in_the_perfect_film": "O at 1.83, 1.84, 1.90 and 1.96 Å; nearest metal Zn at 2.80 Å", "moved_from_there_Å": 0.64, "initial-state_shift_in_r²SCAN_eV": 0.06, "of_which_the_change_from_the_perfect_film_eV": -0.4, "shift_with_the_hole_eV": {"r²SCAN": -0.14, "LAK": -0.15, "HSE06": -0.13}}], "other_atoms_within_4_Å": {"columns": "the atom (and its neighbours), its distance from the defect in Å, its initial-state shift in r²SCAN, and the change in that from the perfect film, in eV", "rows": ["Zn 43 (4 O and 1 H, was 4 O) 1.96 0.00 -0.06", "Zn 35 (4 O and 1 H, was 4 O) 2.06 -0.02 0.00", "O 138 (Zn4) 2.53 -0.35 -0.40", "O 82 (Zn4) 2.63 0.12 -0.32", "O 95 (GaZn2) 2.67 -0.14 -0.14", "O 127 (InGaZn) 2.72 -0.53 -0.62", "O 108 (InGa2Zn) 2.83 0.54 -0.09", "O 115 (InGaZn) 2.91 -0.09 0.02", "O 140 (InGaZn2) 2.95 0.22 0.02", "O 90 (GaZn3) 3.05 -0.39 0.09", "Zn 60 (4 O, was 5 O) 3.19 -0.30 -0.48", "Zn 62 (4 O) 3.28 -0.57 -0.26", "Zn 44 (4 O) 3.34 -0.50 -0.55", "Zn 37 (4 O) 3.45 -0.06 -0.19", "In 0 (6 O) 3.57 -0.21 -0.42", "Zn 41 (4 O) 3.80 -0.36 -0.24", "O 126 (GaZn2) 3.97 -0.43 0.07"]}, "initial-state_shifts_in_r²SCAN_of_the_cell's_84_O": {"mean_change_from_the_perfect_film_of_the_10_within_4_Å_eV": -0.25, "greatest_eV": {"here": 0.94, "at_the_same_sites_in_the_perfect_film": 0.95}, "number_over_+0.8_eV": {"here": 1, "at_the_same_sites_in_the_perfect_film": 1}}, "rough_addition_to_the_shifts_beside_the_defect_if_it_were_alone,_with_no_background_or_free_carriers,_as_a_point_charge_in_the_film's_calculated_static_permittivity_eV": -0.23, "mean_seconds_for_one_hole_on_16_vCPUs,_with_the_last_two_starting_from_r²SCAN's_orbitals": {"the start in PBEsol": 213, "r²SCAN": 278, "LAK": 362, "HSE06": 2012}, "run_times": ["r²SCAN ground state, with core levels and field gradients, in VASP, 2 runs (154 to 155 atoms): 429 to 584 s each on 16 vCPUs (Intel Xeon).", "single points with a core hole in r²SCAN, then LAK, then HSE06, in VASP, 2 runs (155 atoms): 2,065 to 3,669 s each on 16 vCPUs (AMD EPYC).", "LAK ground state, with core levels and field gradients, in VASP (155 atoms): 924 s on 16 vCPUs (Intel Xeon).", "HSE06 ground state, with core levels and field gradients, in VASP (155 atoms): 3,042 s on 16 vCPUs (AMD EPYC)."]}